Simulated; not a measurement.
{"formula": "AgCdInS3", "space_group": "Cm", "property": "point defect", "of": {"defect": "S vacancy", "site": ["S", "2a", 0.5004, 0, 0.2547]}, "method": {"name": "HSE06 supercell at one k-point, with the atoms held where r²SCAN+rVV10 left them after a search in PBEsol, and corrected for its size", "program": "VASP 6.6.1, with our DFT code for the band gap and the permittivities, and pydefect 0.10.1 for the correction", "known_error": "Seven anion vacancies' levels were 0.5 eV from measured ones on average."}, "notes": ["Charges from +2 to −2 were calculated, in a supercell of 48 atoms whose images lie 10.0 Å apart. There, at one mean-value k-point, away from Γ, VASP relaxed 15 defect structures with PBEsol, and then, with r²SCAN+rVV10, the best at each charge that the defect held. A relaxation stops, often at its first step in the second functional, once it is predicted to gain under 4 meV more in the first or 8 meV in the second, and that gain is counted. One that runs out of steps may have up to 50 meV left. The size correction (after Kumagai and Oba) uses a static permittivity of 9.2 to 10.3 by axis. Of three sites it is on the one that is lowest at a charge of +2, by 0.15 and 0.54 eV in PBEsol. Its other charges were started only there, and on another site its levels may differ.", "The remaining notes are on the crystal's structure and ground state.", "r²SCAN+rVV10 puts Cu's and Ag's filled d levels too high, so such a compound's gap is typically 0.6 to 1.1 eV too narrow, and can close."], "values": {"host_band_gap_eV": 1.25, "stable_charges": [2, 0], "further_charges_may_be_stable": true, "transition_levels": [{"charges": "+2/0", "above_valence_band_eV": 0.32, "below_conduction_band_eV": 0.94}]}, "structure": {"cell": {"a": 13.647, "b": 4.076, "c": 5.87, "beta": 115.59}, "sites": [["Ag", "2a", 0, 0, 0], ["Cd", "2a", 0.3358, 0, 0.3373], ["In", "2a", 0.6627, 0, 0.6511], ["S", "2a", 0.167, 0, 0.9073], ["S", "2a", 0.5004, 0, 0.2547], ["S", "2a", 0.829, 0, 0.5848]], "relaxed_in": "r²SCAN+rVV10", "starting_structure": "a calculated one, made by putting other elements into a structure from the Materials Project or the Crystallography Open Database and relaxing it with the learned potential PET-OMat"}, "ground_state": {"method": "r²SCAN+rVV10", "program": "our DFT code", "energy_above_hull_meV_per_atom": 20, "magnetic_order": "none"}, "notes_on_the_results": {"notes": ["VASP then ran HSE06 on five of the defect's structures and on the perfect cell, with the atoms held. Those are the states that were stable in r²SCAN or might become so, and the hybrid hasn't tested any other charge. The valence-band top is the perfect cell's highest level, moved by r²SCAN's step from its k-point to the true top, and the gap of 1.3 eV is HSE06's by our DFT code.", "As the Fermi level rises through the gap, the defect's charge goes from +2 to 0. (+2/0) lies 0.32 eV above the valence-band top and 0.94 eV below the conduction-band bottom. It takes more than one electron at once, and there the charge +1 lies at most 0.32 eV higher (which is what a free hole adds to the charge of 0), so the size of any negative U isn't known. No negative state was found to be stable in the gap (though the crossing (0/−1) lies only 0.41 eV inside the conduction band).", "Counting from the valence-band top, the study from r²SCAN+rVV10's energies, in the same gap, has (+2/0) at 0.06 eV.", "At a charge of +2, its nearest In (at first 2.42 Å away) moves about 0.8 Å outwards, its nearest Cd (at first 2.49 Å away) moves about 0.65 Å outwards, and its 2 nearest Ag (at first 2.53 Å away) move about 0.6 Å outwards. At a charge of 0, its nearest In (at first 2.42 Å away) moves about 0.55 Å inwards, its nearest Cd (at first 2.49 Å away) moves about 0.45 Å inwards, and its 2 nearest Ag (at first 2.53 Å away) move about 0.85 Å inwards."]}, "run_times": {"this_property": ["Our DFT code, r²SCAN single point, 2 runs (6 atoms): 6 s (64 k-points) and 18 s (243 k-points) on 4 vCPUs (Intel Xeon).", "Our DFT code, r²SCAN single point with band energies, 2 runs (6 atoms, 144 k-points): 10 s (bands at 10 k-points) and 29 s (bands at 283 k-points) on 4 vCPUs (Intel Xeon).", "Our DFT code, HSE06 single point with band energies (6 atoms, 135 k-points, bands at 1 k-point): 2.4 min on 16 vCPUs (Intel Xeon).", "Our DFT code, r²SCAN single point with band energies (6 atoms, 135 k-points, bands at 4 k-points): 5 s on 4 vCPUs (Intel Xeon 6975P-C).", "Our DFT code, r²SCAN DFPT Γ-point phonons, permittivity and Born charges with their ground state (6 atoms, 243 k-points, further k-points of its own for the field's response): 7 s on one H100 GPU.", "pydefect, finite-size charge corrections, 23 runs: 1 to 3 s each on 4 vCPUs, summing to 59 s.", "Its runs, timed or not, include those on the perfect crystal, and the semilocal search for the defect's structures."]}}